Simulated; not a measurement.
{"formula": "La3YSb3", "space_group": "C2", "property": "relaxed structure and formation energy", "method": {"name": "r²SCAN+rVV10", "program": "dft"}, "notes": ["A learned potential took the relaxation's first steps, and DFT finished it. No distortion of lower symmetry was looked for, except any that an order of spins or orbitals brings, so the crystal may be unstable against one.", "The values with spin–orbit coupling rest on a further run, with no atom moved. All the others leave it out.", "The hull is built from a list of measured and predicted phases of these elements, in the same method. Most of those were relaxed by a learned potential and then loosely by DFT, which in a few left the potential's cell as it was.", "In our tests the cohesive energies of 22 transition metals missed by 0.4 eV per atom on average, and a compound carries its elements' errors in proportion.", "The states at the Fermi level are averaged over about 0.1 eV.", "A label such as La1 counts that element's sites, in the structure's order.", "The formation energy is relative to double hcp La, hcp Y (ferromagnetic in r²SCAN+rVV10, unlike the real metal; the moments lower that metal by about 40 meV per Y atom) and rhombohedral Sb.", "Our list of phases has no other structure of this formula, so none was compared.", "The relaxed crystal is itself among the listed phases, one from the Materials Project."], "values": {"formation_energy_eV_per_atom": -1.291, "energy_above_hull_meV_per_atom": 28, "cohesive_energy_eV_per_atom": 4.92, "band_gap_eV": 0.0, "states_at_fermi_level_per_eV_per_atom": 1.09, "unenhanced_sommerfeld_coefficient_mJ_per_K2_per_mol_of_atoms": 2.58, "density_g_per_cm3": 6.65, "volume_Å3_per_atom": 31.07, "magnetic_order": "none", "formation_energy_with_spin_orbit_eV_per_atom": -1.293, "band_gap_with_spin_orbit_eV": 0.0, "states_at_fermi_level_with_spin_orbit_per_eV_per_atom": 1.09, "dimensions_of_bonding": 3, "is_polar": true, "nearest_neighbours_Å": {"Y–Sb": 3.08, "La–Sb": 3.19}, "neighbours": {"La1": "6 Sb at 3.22 to 3.46 Å, 1 La at 3.59 Å and 2 Y at 3.71 Å", "La2 and La3": "6 Sb at 3.19 to 3.49 Å and 3 La at 3.63 to 3.67 Å", "Y": "6 Sb at 3.08 to 3.42 Å, 2 La at 3.71 Å and 1 Y at 3.74 Å", "Sb1": "6 La (2 at 3.20, 2 at 3.22 and 2 at 3.49 Å) and 2 Y at 3.37 Å", "Sb2": "2 Y at 3.15 Å and 6 La (2 at 3.20 and 4 at 3.43 Å)", "Sb3": "2 Y at 3.12 and 3.42 Å and 6 La at 3.19 to 3.48 Å", "Sb4": "2 Y at 3.08 and 3.33 Å and 6 La at 3.19 to 3.48 Å"}, "lowest_mixture_of_other_formulas": [{"formula": "La4Sb3", "space_group": "I-43d", "share_of_atoms": 0.6, "formation_energy_eV_per_atom": -1.338, "structure_is_from": "the Materials Project"}, {"formula": "Y5Sb3", "space_group": "P6_3/mcm", "share_of_atoms": 0.229, "formation_energy_eV_per_atom": -1.117, "structure_is_from": "the Materials Project"}, {"formula": "LaSb", "space_group": "Fm-3m", "share_of_atoms": 0.171, "formation_energy_eV_per_atom": -1.52, "structure_is_from": "the Materials Project"}], "energy_above_that_mixture_meV_per_atom": 28}, "structure": {"cell": {"a": 13.443, "b": 9.546, "c": 9.537, "beta": 134.7}, "sites": [["La", "4c", 0.0658, 0, 0.3891], ["La", "4c", 0.1777, 0.2421, 0.1031], ["La", "4c", 0.1754, 0.3885, 0.7465], ["Y", "4c", 0.0708, 0.638, 0.253], ["Sb", "2a", 0, 0.9312, 0], ["Sb", "2b", 0, 0.6937, 0.5], ["Sb", "4c", 0.132, 0.3231, 0.3787], ["Sb", "4c", 0.2371, 0.5692, 0.1187]], "relaxed_in": "r²SCAN+rVV10", "before_relaxation": {"source": "a calculated one from the Materials Project", "space_group": "C2", "cell": {"a": 13.501, "b": 9.596, "c": 9.582, "beta": 134.66}, "sites": [["La", "4c", 0.0693, 0, 0.3916], ["La", "4c", 0.177, 0.2463, 0.1038], ["La", "4c", 0.1776, 0.3917, 0.749], ["Y", "4c", 0.0693, 0.6395, 0.2496], ["Sb", "2a", 0, 0.9344, 0], ["Sb", "2b", 0, 0.6945, 0.5], ["Sb", "4c", 0.1291, 0.3243, 0.3775], ["Sb", "4c", 0.2406, 0.5716, 0.1209]]}}, "notes_on_the_results": {"notes": ["No lower state came from starting with parallel or opposed spins. The first, coarse run had moments, which died in the relaxation."], "on_the_method": {"known_error": "On compounds with a large volume per atom in our tests, it missed measured formation enthalpies by 0.06 eV per atom and volumes by 1.7% on average. Its competing phases and elements may have used any of our builds. Put on one zero, their energies agreed within 0.13 meV per atom in nine of ten, but about one magnetic run in fifty ended in another state."}}, "run_times": {"relaxation_and_ground_state": ["The learned potential PET-MAD, first guess at the structure, which DFT may not use (14 atoms): 9 s on 4 vCPUs (Intel Xeon).", "r²SCAN+rVV10 single point (14 atoms, 3×3×3 k-mesh, spin-polarised): 47 s on 4 vCPUs (AMD EPYC).", "r²SCAN+rVV10 single point, 17 runs (14 atoms): from 15 s (72 k-points, light settings) to 41 s (72 k-points, spin-polarised, light settings) on 16 vCPUs (AMD EPYC), summing to 9.5 min.", "r²SCAN+rVV10 relaxation, 2 runs (14 atoms, 105 k-points, spin-polarised, 6 steps): 3.2 to 6.3 min each on 16 vCPUs.", "r²SCAN+rVV10 single point with band energies (14 atoms, 105 k-points, bands at 171 k-points): 76 s on 16 vCPUs (AMD EPYC).", "r²SCAN+rVV10 single point with density of states (14 atoms, 45 k-points, 360-point k-mesh for the density of states): 30 s on 16 vCPUs (AMD EPYC).", "r²SCAN+rVV10+SOC single point with density of states (14 atoms, 45 k-points, 360-point k-mesh for the density of states): 2.6 min on 16 vCPUs (AMD EPYC).", "Together these used 6.3 vCPU-hours."]}}